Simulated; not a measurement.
{"material": "AgNbO₃/K₀.₅Na₀.₅TaO₃ on AgNbO₃(001)", "family": "junctions of perovskite oxides", "design": {"substrate": "AgNbO3", "face": "001", "first": "AgNbO3", "second": "K0.5Na0.5TaO3"}, "junction": "AgNbO₃/K₀.₅Na₀.₅TaO₃ on AgNbO₃(001)", "structure": "perovskite", "substrate": "AgNbO₃", "face": "(001)", "method": {"program": "dft", "version": "0.2.0 for most permittivities and relaxations of superlattices", "settings": "PAW at 520 eV. Each layer is relaxed in r²SCAN as a strained bulk crystal. Its band edges are those of a dielectric-dependent hybrid, which is PBE0 with its share of exact exchange set once to the inverse of the layer's electronic permittivity in r²SCAN. r²SCAN adds the shifts from a finer k-mesh and from spin–orbit coupling. The potentials at the atoms of an r²SCAN superlattice line up the two layers, whose middles are held while the interfaces relax, and the barriers are the mean of its two interfaces'."}, "check_against_measurements": {"summary": "The barrier for holes was compared with five measured junctions (Schafranek et al., 2011; Treske et al., 2015; Baniecki et al., 2017; Kim et al., 2019; Hoffmann et al., 2026), which are too few for a verdict. Two of the five are photoemission values that their authors think 0.3 and 0.4 eV too small, and two more junctions were left out since laboratories disagree. Its mean error was 0.58 eV in a value, more than the measured values' mean size of 0.34 eV, and 0.43 eV in a change between two junctions, which beats predicting no change (0.73 eV) only through one of the five. Two barriers calculated as 1.1 eV were measured as 0.16 and 0.30 eV, and one calculated as −0.54 eV as 0.15 eV. HSE06, which hadn't been chosen beforehand, did better on the same five, with 0.37 eV in a value and 0.16 eV in a change. The barrier for electrons did worse than predicting no change, with a mean error of 1.2 eV on six junctions, whose values were derived from valence offsets and gaps, or from tunnelling fits that their authors call underestimates (Kim et al., 2017 and 2019; Cho et al., 2021). Alloys and the gaps are unchecked.", "properties": {"barrier for holes": {"bar": "missed, with too few cases, an error in a change of 0.43 eV, against a bar of 0.35 and 0.73 for predicting no change, and an error in a value of 0.58 eV, against a bar of 0.17", "least_change_taken_as_resolved": "0.75 eV"}}, "failed": {"barrier for electrons": "an error in a change of 0.83 eV, against a bar of 0.13 and 0.27 for predicting no change"}}, "warnings": "An alloy is one small ordered cell, the interfaces are undoped, and the atoms don't vibrate. Whether a layer could be grown, or would relax its strain, separate or take another structure, is untested. Each bulk layer keeps a centre of inversion, so a ferroelectric is calculated unpolarised. The superlattice's free planes can polarise. In five junctions with a titanate, barring their moves in the plane changed the r²SCAN line-up by up to 0.05 eV. Relaxed in the DFT code's r²SCAN, eleven alloys' lattice constants lay from 0.1% below to 0.8% above the interpolated ones, so an alloy's strains can be out by that much. Two B cations in equal amounts are in rock-salt order, whose gap may be far from a random alloy's. The layers share an AO plane at one interface and a BO₂ plane at the other, and the barriers are the mean of the two. Those planes leave no charge even where the cations' valences differ, so any electron gas is left out.", "definitions": "The barrier for electrons is the second layer's conduction edge less the first's, and that for holes is the first's valence edge less the second's. Of the four methods, the last is the result, and the only one that the check against measurements speaks of. The substrate only sets the lattice in the plane. Strain is positive under tension, against a lattice that in an alloy is interpolated linearly between calculated ones.", "barriers_from_the_first_layer_into_the_second_eV": {"r²SCAN": {"electrons": 0.629, "holes": 0.602}, "HSE06": {"electrons": 0.703, "holes": 0.47}, "dielectric-dependent hybrid": {"electrons": 0.862, "holes": 0.93}, "that hybrid with spin–orbit coupling": {"electrons": 0.715, "holes": 0.999}}, "calculated_alignment": "straddling (type I)", "layers": [{"material": "AgNbO₃", "is_an_ordered_model_of_an_alloy": false, "strains_along_the_cell_vectors_in_the_plane_percent": [0.0, 0.0], "principal_strains_in_the_plane_percent": [-0.0, -0.0], "strain_along_the_growth_percent": 0.13, "mean_bonds_A": {"Nb–O": 1.994}, "mean_B_O_B_angles_degrees": {"in the plane": 159.8, "across the plane": 162.0}, "electronic_permittivity_r2scan": 7.18, "share_of_exact_exchange": 0.139, "orbitals_of_the_edges_r2scan": {"valence": {"O 2p": 0.429, "Ag 4d": 0.57}, "conduction": {"Nb 4d": 0.999}}, "gap_eV": {"r²SCAN": 1.54, "HSE06": 2.551, "dielectric-dependent hybrid": 2.328, "that hybrid with spin–orbit coupling": 2.263}, "structure_before_relaxing_A": {"symbols": ["O", "O", "O", "O", "O", "O", "O", "O", "O", "O", "O", "O", "Nb", "Nb", "Nb", "Nb", "Ag", "Ag", "Ag", "Ag"], "cell": [[5.555, 0.0, 0.0], [0.0, 5.555, 0.0], [0.0, 0.0, 7.856]], "positions": [[1.249875, 1.527625, -0.196399], [4.027375, 1.249875, 0.196399], [1.527625, 4.305125, -0.196399], [4.305125, 4.027375, 0.196399], [0.277752, 0.0, 1.964], [2.499748, 2.7775, 1.964], [1.249875, 1.527625, 4.124399], [4.027375, 1.249875, 3.731601], [1.527625, 4.305125, 4.124399], [4.305125, 4.027375, 3.731601], [-0.277752, 0.0, 5.892], [3.055252, 2.7775, 5.892], [0.0, 0.0, 0.0], [2.7775, 2.7775, 0.0], [0.0, 0.0, 3.928], [2.7775, 2.7775, 3.928], [2.7775, 0.0, 1.964], [0.0, 2.7775, 1.964], [2.7775, 0.0, 5.892], [0.0, 2.7775, 5.892]]}, "structure_after_relaxing_A": {"symbols": ["O", "O", "O", "O", "O", "O", "O", "O", "O", "O", "O", "O", "Nb", "Nb", "Nb", "Nb", "Ag", "Ag", "Ag", "Ag"], "cell": [[5.555, 0.0, 0.0], [0.0, 5.555, 0.0], [0.0, 0.0, 7.865881]], "positions": [[1.192891, 1.581412, 7.648283], [3.970391, 1.196088, 0.217598], [1.584609, 4.358912, 7.648283], [4.362109, 3.973588, 0.217598], [0.306231, 0.05318, 1.96647], [2.471269, 2.83068, 1.96647], [1.192891, 1.581412, 4.150538], [3.970391, 1.196088, 3.715343], [1.584609, 4.358912, 4.150538], [4.362109, 3.973588, 3.715343], [5.248769, -0.05318, 5.899411], [3.083731, 2.72432, 5.899411], [0.0, -0.0, 0.0], [2.7775, 2.7775, 0.0], [0.0, -0.0, 3.932941], [2.7775, 2.7775, 3.932941], [2.779173, -0.045873, 1.96647], [-0.001673, 2.731627, 1.96647], [2.775827, 0.045873, 5.899411], [0.001673, 2.823373, 5.899411]]}}, {"material": "K₀.₅Na₀.₅TaO₃", "is_an_ordered_model_of_an_alloy": true, "strains_along_the_cell_vectors_in_the_plane_percent": [-0.22, -0.22], "principal_strains_in_the_plane_percent": [-0.22, -0.22], "strain_along_the_growth_percent": 1.12, "mean_bonds_A": {"Ta–O": 1.976}, "mean_B_O_B_angles_degrees": {"in the plane": 172.6, "across the plane": 180.0}, "electronic_permittivity_r2scan": 4.77, "share_of_exact_exchange": 0.21, "orbitals_of_the_edges_r2scan": {"valence": {"O 2p": 1.0}, "conduction": {"O 2p": 0.005, "Ta 5d": 0.995}}, "gap_eV": {"r²SCAN": 2.77, "HSE06": 3.724, "dielectric-dependent hybrid": 4.121, "that hybrid with spin–orbit coupling": 3.977}, "structure_before_relaxing_A": {"symbols": ["O", "O", "O", "O", "O", "O", "O", "O", "O", "O", "O", "O", "Ta", "Ta", "Ta", "Ta", "K", "Na", "K", "Na"], "cell": [[5.555, 0.0, 0.0], [0.0, 5.555, 0.0], [0.0, 0.0, 7.8832]], "positions": [[1.249875, 1.527625, -0.197078], [4.027375, 1.249875, 0.197078], [1.527625, 4.305125, -0.197078], [4.305125, 4.027375, 0.197078], [0.277753, 0.0, 1.9708], [2.499747, 2.7775, 1.9708], [1.527625, 1.249875, 4.138678], [4.305125, 1.527625, 3.744522], [1.249875, 4.027375, 4.138678], [4.027375, 4.305125, 3.744522], [-0.277753, 0.0, 5.9124], [3.055253, 2.7775, 5.9124], [0.0, 0.0, 0.0], [2.7775, 2.7775, 0.0], [0.0, 0.0, 3.9416], [2.7775, 2.7775, 3.9416], [2.7775, 0.0, 1.9708], [0.0, 2.7775, 1.9708], [2.7775, 0.0, 5.9124], [0.0, 2.7775, 5.9124]]}, "structure_after_relaxing_A": {"symbols": ["O", "O", "O", "O", "O", "O", "O", "O", "O", "O", "O", "O", "Ta", "Ta", "Ta", "Ta", "K", "Na", "K", "Na"], "cell": [[5.555, 0.0, 0.0], [0.0, 5.555, 0.0], [0.0, -3e-05, 7.961446]], "positions": [[1.285817, 1.491648, 7.961083], [4.08872, 1.311218, 0.000316], [1.46628, 4.243752, 7.96113], [4.269183, 4.063321, 0.000363], [0.000391, -8e-06, 1.990361], [2.776946, 2.777492, 1.990361], [1.46628, 1.311202, 3.981039], [4.269183, 1.491663, 3.98036], [1.285817, 4.063306, 3.981086], [4.08872, 4.243767, 3.980407], [5.554609, -2.3e-05, 5.971084], [2.778054, 2.777477, 5.971084], [0.0, 0.0, 0.0], [2.7775, 2.7775, 0.0], [0.0, -1.5e-05, 3.980723], [2.7775, 2.777485, 3.980723], [2.777483, -8e-06, 1.990361], [0.000106, 2.777492, 1.990361], [2.777517, -2.3e-05, 5.971084], [-0.000106, 2.777477, 5.971084]]}}], "superlattice": {"thicknesses_A": {"AgNbO₃": 21.6, "K₀.₅Na₀.₅TaO₃": 25.9}, "atoms_held": [1, 3, 6, 8, 11, 14, 17, 20, 23, 26, 29, 31, 34, 36, 39, 42, 45, 48, 51, 53, 56, 59, 63, 66, 70, 73, 76, 79, 82, 85, 89, 92, 95, 98, 102, 105, 108, 111, 115, 118], "structure_before_relaxing_A": {"symbols": ["O", "O", "O", "O", "O", "O", "O", "O", "O", "O", "O", "O", "O", "O", "O", "O", "O", "O", "O", "O", "O", "O", "O", "O", "O", "O", "O", "O", "O", "O", "O", "O", "O", "Nb", "Nb", "Nb", "Nb", "Nb", "Nb", "Nb", "Nb", "Nb", "Nb", "Nb", "Ag", "Ag", "Ag", "Ag", "Ag", "Ag", "Ag", "Ag", "Ag", "Ag", "Ag", "O", "O", "O", "O", "O", "O", "O", "O", "O", "O", "O", "O", "O", "O", "O", "O", "O", "O", "O", "O", "O", "O", "O", "O", "O", "O", "O", "O", "O", "O", "O", "O", "O", "O", "O", "O", "O", "O", "O", "Ta", "Ta", "Ta", "Ta", "Ta", "Ta", "Ta", "Ta", "Ta", "Ta", "Ta", "Ta", "Ta", "K", "K", "K", "Na", "Na", "Na", "K", "K", "K", "K", "Na", "Na", "Na"], "cell": [[5.555, 0.0, 0.0], [0.0, 5.555, 0.0], [0.0, -9.8e-05, 47.505872]], "positions": [[1.192891, 1.581314, 47.288274], [1.192891, 1.581412, 7.648283], [1.192891, 1.581412, 15.514164], [3.970391, 1.196088, 8.083479], [3.970391, 1.196088, 15.94936], [1.584609, 4.358814, 47.288274], [1.584609, 4.358912, 7.648283], [1.584609, 4.358912, 15.514164], [4.362109, 3.973588, 8.083479], [4.362109, 3.973588, 15.94936], [0.306231, 0.05318, 1.96647], [0.306231, 0.05318, 9.832351], [0.306231, 0.05318, 17.698232], [2.471269, 2.83068, 1.96647], [2.471269, 2.83068, 9.832351], [2.471269, 2.83068, 17.698232], [1.192891, 1.581412, 4.150538], [1.192891, 1.581412, 12.016419], [1.192891, 1.581412, 19.8823], [3.970391, 1.196088, 3.715343], [3.970391, 1.196088, 11.581224], [3.970391, 1.196088, 19.447105], [1.584609, 4.358912, 4.150538], [1.584609, 4.358912, 12.016419], [1.584609, 4.358912, 19.8823], [4.362109, 3.973588, 3.715343], [4.362109, 3.973588, 11.581224], [4.362109, 3.973588, 19.447105], [5.248769, 5.50182, 5.899411], [5.248769, 5.50182, 13.765292], [3.083731, 2.72432, 5.899411], [3.083731, 2.72432, 13.765292], [3.083731, 2.72432, 21.631173], [0.0, 0.0, -0.0], [0.0, 0.0, 7.865881], [0.0, 0.0, 15.731762], [2.7775, 2.7775, 7.865881], [2.7775, 2.7775, 15.731762], [0.0, 0.0, 3.932941], [0.0, 0.0, 11.798822], [0.0, 0.0, 19.664703], [2.7775, 2.7775, 3.932941], [2.7775, 2.7775, 11.798822], [2.7775, 2.7775, 19.664703], [2.779173, 5.509127, 1.96647], [2.779173, 5.509127, 9.832351], [2.779173, 5.509127, 17.698232], [5.553327, 2.731627, 1.96647], [5.553327, 2.731627, 9.832351], [5.553327, 2.731627, 17.698232], [2.775827, 0.045873, 5.899411], [2.775827, 0.045873, 13.765292], [0.001673, 2.823373, 5.899411], [0.001673, 2.823373, 13.765292], [0.001673, 2.823373, 21.631173], [1.285817, 1.491671, 23.621171], [1.285817, 1.491641, 31.582617], [1.285817, 1.491611, 39.544063], [4.08872, 1.311211, 23.62185], [4.08872, 1.311181, 31.583296], [4.08872, 1.311151, 39.544742], [4.08872, 1.311218, 0.000316], [1.46628, 4.243775, 23.621218], [1.46628, 4.243745, 31.582664], [1.46628, 4.243715, 39.54411], [4.269183, 4.063314, 23.621897], [4.269183, 4.063284, 31.583343], [4.269183, 4.063254, 39.544789], [4.269183, 4.063321, 0.000363], [0.000391, -1.5e-05, 25.611895], [0.000391, -4.5e-05, 33.573341], [0.000391, -7.5e-05, 41.534787], [2.776946, 2.777485, 25.611895], [2.776946, 2.777455, 33.573341], [2.776946, 2.777425, 41.534787], [1.46628, 1.311195, 27.602573], [1.46628, 1.311165, 35.564019], [1.46628, 1.311135, 43.525465], [4.269183, 1.491656, 27.601894], [4.269183, 1.491626, 35.56334], [4.269183, 1.491596, 43.524786], [1.285817, 4.063299, 27.60262], [1.285817, 4.063269, 35.564066], [1.285817, 4.063239, 43.525512], [4.08872, 4.24376, 27.601941], [4.08872, 4.24373, 35.563387], [4.08872, 4.2437, 43.524833], [5.554609, -0.0, 21.631172], [5.554609, -3e-05, 29.592618], [5.554609, -6e-05, 37.554064], [5.554609, -9e-05, 45.51551], [2.778054, 2.77747, 29.592618], [2.778054, 2.77744, 37.554064], [2.778054, 2.77741, 45.51551], [-0.0, -7e-06, 23.621534], [-0.0, -3.7e-05, 31.58298], [-0.0, -6.7e-05, 39.544426], [2.7775, 2.777493, 23.621534], [2.7775, 2.777463, 31.58298], [2.7775, 2.777433, 39.544426], [2.7775, 2.7775, 0.0], [-0.0, -2.2e-05, 27.602257], [-0.0, -5.2e-05, 35.563703], [-0.0, -8.2e-05, 43.525149], [2.7775, 2.777478, 27.602257], [2.7775, 2.777448, 35.563703], [2.7775, 2.777418, 43.525149], [2.777483, -1.5e-05, 25.611895], [2.777483, -4.5e-05, 33.573341], [2.777483, -7.5e-05, 41.534787], [0.000106, 2.777485, 25.611895], [0.000106, 2.777455, 33.573341], [0.000106, 2.777425, 41.534787], [2.777517, -0.0, 21.631172], [2.777517, -3e-05, 29.592618], [2.777517, -6e-05, 37.554064], [2.777517, -9e-05, 45.51551], [5.554894, 2.77747, 29.592618], [5.554894, 2.77744, 37.554064], [5.554894, 2.77741, 45.51551]]}, "structure_after_relaxing_A": {"symbols": ["O", "O", "O", "O", "O", "O", "O", "O", "O", "O", "O", "O", "O", "O", "O", "O", "O", "O", "O", "O", "O", "O", "O", "O", "O", "O", "O", "O", "O", "O", "O", "O", "O", "Nb", "Nb", "Nb", "Nb", "Nb", "Nb", "Nb", "Nb", "Nb", "Nb", "Nb", "Ag", "Ag", "Ag", "Ag", "Ag", "Ag", "Ag", "Ag", "Ag", "Ag", "Ag", "O", "O", "O", "O", "O", "O", "O", "O", "O", "O", "O", "O", "O", "O", "O", "O", "O", "O", "O", "O", "O", "O", "O", "O", "O", "O", "O", "O", "O", "O", "O", "O", "O", "O", "O", "O", "O", "O", "O", "Ta", "Ta", "Ta", "Ta", "Ta", "Ta", "Ta", "Ta", "Ta", "Ta", "Ta", "Ta", "Ta", "K", "K", "K", "Na", "Na", "Na", "K", "K", "K", "K", "Na", "Na", "Na"], "cell": [[5.555, 0.0, 0.0], [0.0, 5.555, 0.0], [0.0, -9.8e-05, 47.505872]], "positions": [[1.179633, 1.594246, 47.290103], [1.192891, 1.581412, 7.648283], [1.158049, 1.609998, 15.511869], [3.970391, 1.196088, 8.083479], [3.915214, 1.148967, 15.908016], [1.539038, 4.331161, 47.416655], [1.584609, 4.358912, 7.648283], [1.612765, 4.384182, 15.552133], [4.362109, 3.973588, 8.083479], [4.405888, 3.934898, 15.954917], [0.22826, 0.074981, 1.967771], [0.306231, 0.05318, 9.832351], [0.238035, 0.091103, 17.696525], [2.535153, 2.766655, 1.971154], [2.471269, 2.83068, 9.832351], [2.526595, 2.742093, 17.684257], [1.134477, 1.637731, 4.141609], [1.192891, 1.581412, 12.016419], [1.167224, 1.615995, 19.893596], [3.90328, 1.148891, 3.759977], [3.970391, 1.196088, 11.581224], [3.936754, 1.170471, 19.537393], [1.631171, 4.412089, 4.10697], [1.584609, 4.358912, 12.016419], [1.591512, 4.374985, 19.701037], [4.413665, 3.933597, 3.719779], [4.362109, 3.973588, 11.581224], [4.376288, 3.964098, 19.512814], [5.267879, 5.477069, 5.900951], [5.248769, 5.50182, 13.765292], [3.064386, 2.722379, 5.897541], [3.083731, 2.72432, 13.765292], [2.937777, 2.837965, 21.646004], [-0.004283, 0.125117, -0.007119], [0.0, 0.0, 7.865881], [-0.037001, 0.171272, 15.725449], [2.7775, 2.7775, 7.865881], [2.816742, 2.939284, 15.729306], [-0.043695, 0.187869, 3.938449], [0.0, -0.0, 11.798822], [-0.02036, 0.170434, 19.663584], [2.816961, 2.958531, 3.932596], [2.7775, 2.7775, 11.798822], [2.794805, 2.939099, 19.648772], [2.711473, 5.615988, 1.948143], [2.779173, 5.509127, 9.832351], [2.707916, 5.629073, 17.696241], [5.613652, 2.860825, 1.929949], [5.553327, 2.731627, 9.832351], [5.630569, 2.860403, 17.717347], [2.736655, 0.110911, 5.911247], [2.775827, 0.045873, 13.765292], [0.032789, 2.894173, 5.914513], [0.001673, 2.823373, 13.765292], [0.022686, 2.876771, 21.68319], [1.304966, 1.485627, 23.551142], [1.285817, 1.491641, 31.582617], [1.281644, 1.496284, 39.52275], [4.088967, 1.317546, 23.681483], [4.08872, 1.311181, 31.583296], [4.086002, 1.317243, 39.559886], [3.950246, 1.189661, 0.109713], [1.468949, 4.251456, 23.627006], [1.46628, 4.243745, 31.582664], [1.460461, 4.246594, 39.531027], [4.262396, 4.084876, 23.773486], [4.269183, 4.063284, 31.583343], [4.261689, 4.071092, 39.567659], [4.351212, 3.970771, 0.08583], [0.05473, 0.048768, 25.622516], [0.000391, -4.5e-05, 33.573341], [0.042563, 0.007632, 41.534791], [2.700706, 2.75518, 25.62316], [2.776946, 2.777455, 33.573341], [2.714458, 2.776971, 41.536397], [1.457311, 1.324654, 27.652898], [1.46628, 1.311165, 35.564019], [1.402075, 1.384481, 43.58719], [4.255451, 1.487437, 27.595767], [4.269183, 1.491626, 35.56334], [4.197122, 1.428146, 43.47586], [1.290452, 4.078137, 27.621022], [1.285817, 4.063269, 35.564066], [1.347755, 4.132844, 43.578719], [4.100212, 4.237086, 27.568859], [4.08872, 4.24373, 35.563387], [4.156212, 4.185348, 43.452754], [5.45205, -0.103803, 21.64458], [5.539368, -0.005566, 29.596446], [5.554609, -6e-05, 37.554064], [5.453134, -0.049441, 45.513619], [2.794373, 2.7898, 29.596278], [2.778054, 2.77744, 37.554064], [2.914974, 2.799176, 45.518396], [-0.006256, 0.033529, 23.638573], [0.0, -3.7e-05, 31.58298], [0.003599, 0.009879, 39.544167], [2.790713, 2.81751, 23.635703], [2.7775, 2.777463, 31.58298], [2.774479, 2.784884, 39.54581], [2.781769, 2.879493, -0.001107], [0.004099, 0.015534, 27.609895], [0.0, -5.2e-05, 35.563703], [-0.002437, 0.034793, 43.524169], [2.774051, 2.788118, 27.607348], [2.7775, 2.777448, 35.563703], [2.784758, 2.810387, 43.527107], [2.778873, 0.01423, 25.632485], [2.777483, -4.5e-05, 33.573341], [2.778014, 0.013331, 41.539461], [0.018311, 2.805929, 25.634819], [0.000106, 2.777455, 33.573341], [0.01344, 2.814666, 41.531769], [2.75264, 0.084708, 21.673229], [2.77935, 0.002079, 29.596123], [2.777517, -6e-05, 37.554064], [2.766922, 0.0535, 45.485645], [5.552495, 2.78747, 29.598936], [5.554894, 2.77744, 37.554064], [5.5506, 2.936592, 45.508262]]}}, "run_times": ["r²SCAN relaxation of a strained layer in the DFT code, 4 runs (20 atoms): 25 to 41 s each on 16 vCPUs (AMD EPYC).", "r²SCAN bands and permittivity of a strained layer in the DFT code, 2 runs (20 atoms): 60 to 95 s each on 16 vCPUs (AMD EPYC, Intel Xeon).", "r²SCAN, HSE06, dielectric-dependent hybrid and spin–orbit levels of a strained layer in the DFT code, 2 runs (20 atoms): 115 to 183 s each on 16 vCPUs (AMD EPYC, Intel Xeon).", "r²SCAN relaxation of the superlattice (120 atoms): 502 s on 16 vCPUs (AMD EPYC)."]}